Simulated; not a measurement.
{"formula": "BaSr3Ca2Mo2O12", "space_group": "R3m", "property": "band gap", "method": {"name": "HSE06, without phonons or spin–orbit coupling, but for the values that name the coupling", "program": "dft", "known_error": "In our tests on 25 oxides of early transition metals to which it gave 2 to 4 eV, HSE06 missed the measured gap, mostly an edge of absorption, by 0.4 eV on average, and was usually too wide."}, "notes": ["Whether the gap is direct is left open, since the calculated cell is nearly 2 copies of a smaller one, whose bands it folds together."], "values": {"band_gap_eV": 3.43, "gap_type": null, "least_direct_gap_eV": null, "band_gap_with_spin_orbit_eV": 3.42}, "structure": {"cell": {"a": 5.842, "c": 28.94}, "sites": [["Ba", "3a", 0, 0, -0.0011], ["Sr", "3a", 0, 0, 0.2416], ["Sr", "3a", 0, 0, 0.4948], ["Sr", "3a", 0, 0, 0.7472], ["Ca", "3a", 0, 0, 0.1242], ["Ca", "3a", 0, 0, 0.6242], ["Mo", "3a", 0, 0, 0.3753], ["Mo", "3a", 0, 0, 0.8747], ["O", "9b", 0.1568, 0.8432, 0.3394], ["O", "9b", 0.1559, 0.8441, 0.8376], ["O", "9b", 0.1798, 0.8202, 0.58], ["O", "9b", 0.1822, 0.8178, 0.0823]], "relaxed_in": "r²SCAN", "starting_structure": "a calculated one from the Materials Project"}, "ground_state": {"method": "r²SCAN", "program": "dft", "energy_above_hull_meV_per_atom": 52, "band_gap_eV": 2.47, "magnetic_order": "none"}, "notes_on_the_results": {"notes": ["The gap with spin–orbit coupling is HSE06's, less the 0.01 eV that the coupling takes from the gap in r²SCAN on this structure."]}, "run_times": {"this_property": ["HSE06 single point (20 atoms, 32 k-points): 16 s on 16 vCPUs (AMD EPYC).", "r²SCAN+SOC single point with band energies (20 atoms, 32 k-points, with a search for the band edges over many further k-points): 46 s on 16 vCPUs (AMD EPYC).", "Together these used 17 vCPU-minutes.", "Of these, the runs added for a study of the band edges with spin–orbit coupling (methods run: r²SCAN+SOC) used 12 vCPU-minutes.", "A calculation may also rest on runs that weren't added for it."]}}